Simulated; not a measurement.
{"material": "Cu₃Au(111) on NbB(010) (CrB structure)", "family": "metal films on borides", "design": {"metal": "Cu3Au(111)", "substrate": "NbB(010)"}, "interface": "Cu₃Au(111) on NbB(010) (CrB structure)", "metal_structure": "L1₂", "model": "A clean film on a clean face, at 0 K. It is strained to a common cell with at least six of its atoms to a layer, and never to a smaller one or a multiple of that, even where the two lattices match, so it usually meets the face at many different sites. The work of adhesion is the work to part them, or twice the metal's surface energy if that is less. The contact angle follows from it by the Young–Dupré equation.", "method": "r²SCAN+rVV10 with PAW at 450 eV, in the DFT code. The learned potential PET-MAD searched for the face's reconstruction and the film's placing, and DFT relaxed the lowest that it found, with the ceramic's lower half held and the film's outer layers rigid. There is no dipole correction. Each material's crystal and surface energy, and an insulator's band edges, were calculated once beforehand, and aren't among this design's timed runs.", "check_against_measurements": {"summary": "The work of adhesion was compared with published wetting, mostly read at second hand (Samsonov 1973, Passerone 2006 and 2007, and others). Nearly all is of liquid drops, whose works were divided by 0.78, the median ratio of the liquids' measured tensions to the calculated surface energies. On 18 pairs, changes were 1.21 J/m² off, against 1.36 for predicting none. All 18 were calculated to wet fully, though 13 were measured at over 90°, perhaps on oxidised faces. Each value is then twice the metal's surface energy, whatever the substrate. With one disputed pair, Cu on TiB₂, the method is no better than predicting no change. The height is unchecked. Those pairs are all on TiB₂, ZrB₂ and HfB₂, so the other borides are unchecked, as are films of Sb, Bi and compounds.", "properties": {"work of adhesion": {"bar": "missed, with an error in a change of 1.21 J/m² where at most 0.45 was allowed, and 55% of signs right where 80% were needed", "least_change_taken_as_resolved": "1.3 J/m²"}}}, "warnings": ["The film is perfectly ordered, and none of its elements is let gather at a face. Its contact angle is only formal."], "work_of_adhesion_J_per_m2": 3.26, "work_to_part_J_per_m2": 3.56, "work_to_part_before_sides_relax_J_per_m2": 3.96, "work_to_part_by_PET_MAD_J_per_m2": 3.01, "given_back_as_sides_relax_J_per_m2": {"film": 0.31, "ceramic": 0.08}, "contact_angle_degrees": 0, "metal_surface_energy_J_per_m2": 1.63, "ceramic_surface_energy_mean_of_both_faces_J_per_m2": 3.72, "first_layer_above_highest_ceramic_atom_angstrom": 2.21, "first_layer_to_nearest_ceramic_atom": {"Au–Nb": {"least_angstrom": 2.64, "mean_angstrom": 2.71, "film_atoms": 4, "film_atoms_near_the_least": 4, "near_means_within_angstrom": 0.35}, "Au–B": {"least_angstrom": 3.18, "mean_angstrom": 3.42, "film_atoms": 4, "film_atoms_near_the_least": 3, "near_means_within_angstrom": 0.35}, "Cu–Nb": {"least_angstrom": 2.59, "mean_angstrom": 2.7, "film_atoms": 12, "film_atoms_near_the_least": 12, "near_means_within_angstrom": 0.35}, "Cu–B": {"least_angstrom": 2.25, "mean_angstrom": 3.35, "film_atoms": 12, "film_atoms_near_the_least": 2, "near_means_within_angstrom": 0.35}}, "in_the_top_angstrom_of_a_cell_of_the_bare_face": "1 Nb and 1 B", "area_angstrom2": 93.7, "film_principal_strains": [0.0425, -0.06], "angle_as_laid_between_film_shortest_in_plane_bond_and_face_shortest_repeat_degrees": 27.5, "k_mesh": [3, 3, 1], "crystals": ["NbB is indexed in Cmcm, with a = 3.293 Å, b = 8.729 Å, c = 3.163 Å, as DFT relaxed it. It started from the Crystallography Open Database's entry 1511254, which PET-MAD relaxed first.", "Cu₃Au is indexed in Pm-3m, with a = 3.716 Å, as DFT relaxed it. It started from the Crystallography Open Database's entry 9013496, which PET-MAD relaxed first."], "structure_relaxed_by_PET_MAD": {"cell_angstrom": [[0.0, 9.489, 0.0], [-9.879, 0.0, 0.0], [0.0, 0.0, 26.792]], "elements": ["Nb", "Nb", "Nb", "Nb", "Nb", "Nb", "Nb", "Nb", "Nb", "B", "B", "B", "B", "B", "B", "B", "B", "B", "B", "B", "B", "B", "B", "B", "B", "B", "B", "Nb", "Nb", "Nb", "Nb", "Nb", "Nb", "Nb", "Nb", "Nb", "Nb", "Nb", "Nb", "Nb", "Nb", "Nb", "Nb", "Nb", "Nb", "B", "B", "B", "B", "B", "B", "B", "B", "B", "B", "B", "B", "B", "B", "B", "B", "B", "B", "Nb", "Nb", "Nb", "Nb", "Nb", "Nb", "Nb", "Nb", "Nb", "Cu", "Cu", "Cu", "Cu", "Cu", "Cu", "Cu", "Cu", "Cu", "Cu", "Cu", "Cu", "Au", "Au", "Au", "Au", "Cu", "Cu", "Cu", "Cu", "Cu", "Cu", "Cu", "Cu", "Cu", "Cu", "Cu", "Cu", "Au", "Au", "Au", "Au", "Cu", "Cu", "Cu", "Cu", "Cu", "Cu", "Cu", "Cu", "Cu", "Cu", "Cu", "Cu", "Au", "Au", "Au", "Au", "Cu", "Cu", "Cu", "Cu", "Cu", "Cu", "Cu", "Cu", "Cu", "Cu", "Cu", "Cu", "Au", "Au", "Au", "Au"], "positions_angstrom": [[-9.879, 2.371, 5.5], [-3.293, 2.371, 5.5], [-6.586, 2.371, 5.5], [-9.879, 5.534, 5.5], [-3.293, 5.534, 5.5], [-6.586, 5.534, 5.5], [-9.879, 8.697, 5.5], [-3.293, 8.697, 5.5], [-6.586, 8.697, 5.5], [-1.647, 0.79, 6.255], [-4.94, 0.79, 6.255], [-8.233, 0.79, 6.255], [-1.647, 3.953, 6.255], [-4.94, 3.953, 6.255], [-8.233, 3.953, 6.255], [-1.647, 7.116, 6.255], [-4.94, 7.116, 6.255], [-8.233, 7.116, 6.255], [-1.646, 2.372, 7.205], [-4.939, 2.372, 7.205], [-8.232, 2.372, 7.205], [-1.646, 5.535, 7.205], [-4.939, 5.535, 7.205], [-8.232, 5.535, 7.205], [-1.646, 8.698, 7.205], [-4.939, 8.698, 7.205], [-8.232, 8.698, 7.205], [0.0, 0.791, 7.985], [-3.293, 0.791, 7.985], [-6.586, 0.791, 7.985], [0.0, 3.954, 7.985], [-3.293, 3.954, 7.985], [-6.586, 3.954, 7.985], [0.0, 7.117, 7.985], [-3.293, 7.117, 7.985], [-6.586, 7.117, 7.985], [-1.646, 2.376, 9.806], [-4.949, 2.37, 9.831], [-8.219, 2.378, 9.828], [-1.642, 5.542, 9.84], [-4.941, 5.536, 9.831], [-8.234, 5.542, 9.844], [-1.637, 8.691, 9.852], [-4.94, 8.691, 9.824], [-8.24, 8.691, 9.85], [-9.879, 0.791, 10.605], [-3.296, 0.786, 10.588], [-6.578, 0.787, 10.615], [-9.879, 3.961, 10.604], [-3.283, 3.954, 10.588], [-6.59, 3.955, 10.629], [-9.877, 7.118, 10.676], [-3.302, 7.111, 10.623], [-6.58, 7.111, 10.629], [0.003, 2.378, 11.517], [-3.297, 2.37, 11.525], [-6.573, 2.374, 11.597], [-0.002, 5.544, 11.566], [-3.293, 5.524, 11.551], [-6.583, 5.523, 11.56], [-0.005, 8.698, 11.615], [-3.297, 8.689, 11.546], [-6.577, 8.694, 11.551], [-1.665, 0.867, 12.354], [-4.915, 0.773, 12.39], [-8.223, 0.833, 12.363], [-1.637, 3.901, 12.384], [-4.904, 3.93, 12.363], [-8.263, 3.93, 12.408], [-1.7, 7.092, 12.451], [-4.943, 7.112, 12.426], [-8.174, 7.104, 12.46], [-1.408, 16.433, 15.023], [-8.909, 11.722, 14.64], [-6.365, 16.572, 14.793], [-3.966, 11.766, 14.544], [-3.822, 16.549, 14.857], [-1.482, 11.794, 14.71], [-8.798, 16.422, 14.998], [-6.474, 11.844, 14.036], [-2.67, 14.284, 14.699], [-0.091, 8.814, 13.88], [-7.572, 14.29, 14.802], [-5.099, 9.398, 14.837], [-2.546, 9.355, 14.699], [-0.168, 14.13, 14.653], [-7.626, 9.394, 14.803], [-5.131, 14.238, 14.861], [-1.416, 10.328, 16.922], [-8.847, 14.98, 17.021], [-6.353, 10.292, 16.966], [-3.874, 15.046, 17.011], [-3.87, 10.314, 16.9], [-1.388, 14.989, 17.015], [-8.817, 10.327, 16.954], [-6.362, 15.034, 17.027], [-2.643, 7.989, 17.013], [-0.18, 12.649, 16.904], [-7.58, 7.95, 17.012], [-5.12, 12.65, 16.948], [-2.663, 12.677, 16.907], [-0.169, 7.998, 16.998], [-7.578, 12.641, 16.867], [-5.112, 7.926, 16.995], [-3.881, 8.804, 19.147], [-1.411, 13.549, 19.147], [-8.82, 8.804, 19.147], [-6.351, 13.549, 19.147], [-1.411, 8.804, 19.147], [-8.82, 13.549, 19.147], [-6.351, 8.804, 19.147], [-3.881, 13.549, 19.147], [-2.646, 11.177, 19.147], [-0.176, 15.921, 19.147], [-7.586, 11.177, 19.147], [-5.116, 15.921, 19.147], [-2.646, 15.921, 19.147], [-0.176, 11.177, 19.147], [-7.586, 15.921, 19.147], [-5.116, 11.177, 19.147], [-1.411, 16.712, 21.292], [-8.82, 11.967, 21.292], [-6.351, 16.712, 21.292], [-3.881, 11.967, 21.292], [-3.881, 16.712, 21.292], [-1.411, 11.967, 21.292], [-8.82, 16.712, 21.292], [-6.351, 11.967, 21.292], [-2.646, 14.34, 21.292], [-0.176, 9.595, 21.292], [-7.586, 14.34, 21.292], [-5.116, 9.595, 21.292], [-2.646, 9.595, 21.292], [-0.176, 14.34, 21.292], [-7.586, 9.595, 21.292], [-5.116, 14.34, 21.292]]}, "structure_relaxed_by_DFT": {"cell_angstrom": [[0.0, 9.489, 0.0], [-9.879, 0.0, 0.0], [0.0, 0.0, 26.792]], "elements": ["Nb", "Nb", "Nb", "Nb", "Nb", "Nb", "Nb", "Nb", "Nb", "B", "B", "B", "B", "B", "B", "B", "B", "B", "B", "B", "B", "B", "B", "B", "B", "B", "B", "Nb", "Nb", "Nb", "Nb", "Nb", "Nb", "Nb", "Nb", "Nb", "Nb", "Nb", "Nb", "Nb", "Nb", "Nb", "Nb", "Nb", "Nb", "B", "B", "B", "B", "B", "B", "B", "B", "B", "B", "B", "B", "B", "B", "B", "B", "B", "B", "Nb", "Nb", "Nb", "Nb", "Nb", "Nb", "Nb", "Nb", "Nb", "Cu", "Cu", "Cu", "Cu", "Cu", "Cu", "Cu", "Cu", "Cu", "Cu", "Cu", "Cu", "Au", "Au", "Au", "Au", "Cu", "Cu", "Cu", "Cu", "Cu", "Cu", "Cu", "Cu", "Cu", "Cu", "Cu", "Cu", "Au", "Au", "Au", "Au", "Cu", "Cu", "Cu", "Cu", "Cu", "Cu", "Cu", "Cu", "Cu", "Cu", "Cu", "Cu", "Au", "Au", "Au", "Au", "Cu", "Cu", "Cu", "Cu", "Cu", "Cu", "Cu", "Cu", "Cu", "Cu", "Cu", "Cu", "Au", "Au", "Au", "Au"], "positions_angstrom": [[-9.879, 2.371, 5.5], [-3.293, 2.371, 5.5], [-6.586, 2.371, 5.5], [-9.879, 5.534, 5.5], [-3.293, 5.534, 5.5], [-6.586, 5.534, 5.5], [-9.879, 8.697, 5.5], [-3.293, 8.697, 5.5], [-6.586, 8.697, 5.5], [-1.647, 0.79, 6.255], [-4.94, 0.79, 6.255], [-8.233, 0.79, 6.255], [-1.647, 3.953, 6.255], [-4.94, 3.953, 6.255], [-8.233, 3.953, 6.255], [-1.647, 7.116, 6.255], [-4.94, 7.116, 6.255], [-8.233, 7.116, 6.255], [-1.646, 2.372, 7.205], [-4.939, 2.372, 7.205], [-8.232, 2.372, 7.205], [-1.646, 5.535, 7.205], [-4.939, 5.535, 7.205], [-8.232, 5.535, 7.205], [-1.646, 8.698, 7.205], [-4.939, 8.698, 7.205], [-8.232, 8.698, 7.205], [0.0, 0.791, 7.985], [-3.293, 0.791, 7.985], [-6.586, 0.791, 7.985], [0.0, 3.954, 7.985], [-3.293, 3.954, 7.985], [-6.586, 3.954, 7.985], [0.0, 7.117, 7.985], [-3.293, 7.117, 7.985], [-6.586, 7.117, 7.985], [-1.65, 2.372, 9.829], [-4.948, 2.365, 9.854], [-8.222, 2.374, 9.856], [-1.645, 5.536, 9.87], [-4.945, 5.528, 9.855], [-8.237, 5.536, 9.875], [-1.641, 8.688, 9.885], [-4.944, 8.687, 9.847], [-8.242, 8.689, 9.888], [-9.885, 0.789, 10.621], [-3.296, 0.781, 10.601], [-6.58, 0.782, 10.63], [-9.885, 3.957, 10.627], [-3.287, 3.95, 10.601], [-6.59, 3.951, 10.644], [-9.881, 7.113, 10.702], [-3.313, 7.104, 10.634], [-6.579, 7.107, 10.645], [-0.001, 2.375, 11.515], [-3.309, 2.369, 11.524], [-6.567, 2.369, 11.593], [-0.008, 5.531, 11.571], [-3.299, 5.519, 11.551], [-6.584, 5.524, 11.562], [-0.014, 8.697, 11.636], [-3.3, 8.68, 11.545], [-6.58, 8.682, 11.554], [-1.668, 0.888, 12.368], [-4.918, 0.75, 12.383], [-8.232, 0.843, 12.369], [-1.655, 3.879, 12.408], [-4.911, 3.934, 12.363], [-8.256, 3.921, 12.424], [-1.712, 7.076, 12.445], [-4.949, 7.116, 12.452], [-8.181, 7.086, 12.472], [-1.401, 16.461, 15.018], [-8.847, 11.766, 14.672], [-6.35, 16.573, 14.796], [-3.859, 11.795, 14.443], [-3.819, 16.554, 14.858], [-1.393, 11.786, 14.743], [-8.789, 16.452, 15.019], [-6.424, 11.826, 14.086], [-2.664, 14.307, 14.715], [-0.104, 8.8, 13.877], [-7.559, 14.319, 14.812], [-5.112, 9.45, 14.853], [-2.566, 9.358, 14.712], [-0.158, 14.18, 14.631], [-7.63, 9.373, 14.811], [-5.124, 14.215, 14.875], [-1.419, 10.336, 16.919], [-8.848, 14.998, 17.009], [-6.356, 10.313, 16.944], [-3.873, 15.051, 17.002], [-3.872, 10.324, 16.901], [-1.389, 15.002, 16.99], [-8.821, 10.345, 16.933], [-6.359, 15.053, 17.014], [-2.641, 7.991, 17.01], [-0.176, 12.685, 16.897], [-7.581, 7.963, 17.023], [-5.117, 12.662, 16.948], [-2.662, 12.68, 16.876], [-0.172, 8.025, 16.985], [-7.572, 12.66, 16.86], [-5.112, 7.938, 16.973], [-3.883, 8.812, 19.11], [-1.413, 13.556, 19.11], [-8.823, 8.812, 19.11], [-6.353, 13.556, 19.11], [-1.413, 8.812, 19.11], [-8.823, 13.556, 19.11], [-6.353, 8.812, 19.11], [-3.883, 13.556, 19.11], [-2.648, 11.184, 19.11], [-0.178, 15.928, 19.11], [-7.588, 11.184, 19.11], [-5.118, 15.928, 19.11], [-2.648, 15.928, 19.11], [-0.178, 11.184, 19.11], [-7.588, 15.928, 19.11], [-5.118, 11.184, 19.11], [-1.413, 16.719, 21.256], [-8.823, 11.974, 21.256], [-6.353, 16.719, 21.256], [-3.883, 11.974, 21.256], [-3.883, 16.719, 21.256], [-1.413, 11.975, 21.256], [-8.823, 16.719, 21.256], [-6.353, 11.975, 21.256], [-2.648, 14.347, 21.256], [-0.178, 9.602, 21.256], [-7.588, 14.347, 21.256], [-5.118, 9.602, 21.256], [-2.648, 9.602, 21.256], [-0.178, 14.347, 21.256], [-7.588, 9.602, 21.256], [-5.118, 14.347, 21.256]]}, "work_of_adhesion_is_capped": "The calculated work to part is larger than the metal's own work of cohesion, so the work of adhesion is the latter. The work to part is the interface's, and a margin of under about 0.1 J/m² doesn't settle which would break first.", "run_times": ["search of a film's placings with PET-MAD (136 atoms): 83 s on 16 vCPUs (Intel Xeon).", "r²SCAN+rVV10 relaxation of a slab, 5 runs (64 to 136 atoms): 39 to 1,243 s each on 16 vCPUs (AMD EPYC, Intel Xeon)."]}